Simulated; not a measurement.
{"formula": "DyWB4", "space_group": "Pbam", "property": "refractive index and optical absorption", "method": {"name": "r²SCAN by independent particles, moved to HSE06's gap, without excitons, local fields, phonons or spin–orbit coupling", "program": "our DFT code"}, "notes": ["If p, d or f levels of W form a band edge, spin–orbit coupling mixes them, which can brighten a weak or forbidden transition, though not one that parity forbids, and can shrink the spread between polarisations. The 4f electrons of Dy are held in the core, so every transition from or to them is missing, and the real crystal can absorb light below these onsets.", "Coordinates of k are in the reciprocal axes of the conventional cell.", "The remaining notes are on the crystal's structure and ground state.", "Dy is calculated as trivalent, with its 4f electrons held in the core, so their moment and levels are left out. Its PAW file is pslibrary's, regenerated with an added f projector that was set by agreement with VASP.", "In an intermetallic compound, boride, carbide or silicide of a transition metal, the gap in r²SCAN can be too wide as well as too narrow.", "The ground state's values with spin–orbit coupling are our DFT code's without it, plus the changes that VASP finds in r²SCAN, since our DFT code can't add it with our PAW files that hold 4f electrons in the core."], "caution": "Some of these results are doubtful; see the notes after them.", "values": {"refractive_index_at_long_wavelengths": 5.38, "electronic_permittivity": 28.9, "refractive_index_at_589_nm": 3.8, "refractive_index_at_589_nm_by_polarisation": {"along a": 3.55, "along b": 4.09, "along c": 3.73}, "birefringence_at_long_wavelengths": 0.466, "birefringence_at_589_nm": 0.538, "abbe_number": null, "onset_of_direct_absorption_at_1_per_μm_eV": 0.57, "onset_above_band_gap_eV": 0.19, "onset_of_direct_absorption_at_10_per_μm_eV": 0.95, "direct_absorption_at_589_nm_per_μm": 55, "efficiency_of_an_ideal_solar_cell_0.5_μm_thick_by_direct_absorption_percent": 8.4}, "structure": {"cell": {"a": 6.021, "b": 11.636, "c": 3.617}, "sites": [["Dy", "4g", 0.1273, 0.1494, 0], ["W", "4g", 0.1299, 0.416, 0], ["B", "4h", 0.0239, 0.6931, 0.5], ["B", "4h", 0.1137, 0.5473, 0.5], ["B", "4h", 0.1339, 0.9681, 0.5], ["B", "4h", 0.2136, 0.8138, 0.5]], "relaxed_in": "r²SCAN", "starting_structure": "a calculated one from the Materials Project"}, "ground_state": {"method": "r²SCAN", "program": "our DFT code", "energy_above_hull_meV_per_atom": 0, "magnetic_order_without_4f_moments": "none"}, "notes_on_the_results": {"notes": ["Every transition is moved up by 0.12 eV, which makes the least direct gap 0.53 eV, as in HSE06. The band gap in HSE06 is 0.38 eV, and without phonons nothing is absorbed between the two.", "The transition across r²SCAN's least direct gap, at a point near k = (0.33, 0, 0), is weak: its Kane energy 2|p|²/m is 0.29 eV, as a mean over polarisations (0.87 along a, 0.00 along b and 0.00 along c). The first transition at that point whose mean Kane energy is 1 eV or more lies 0.77 eV higher.", "Some polarisation reaches 1 per μm at 0.54 eV, and at 0.79 eV all of them do, a spread of 0.25 eV. By axis, it is first reached at 0.54 eV along a, 0.60 eV along b and 0.79 eV along c.", "Up to 8 eV, the mean ε₂, smoothed, has a peak of 28 at 1.3 eV.", "Light of 589 nm lies above the direct gap, so the index there is the real part of a complex one, which we haven't tested and which can change fast with the wavelength. The mean index doesn't rise from 656 nm to 486, where it is 4.42 and 3.78, so it has no Abbe number.", "Sunlight (AM1.5G) offers 67.1 mA/cm² above the band gap of 0.38 eV, of which a film 500 nm thick on a mirror, with no reflection at its front, absorbs 63.7 by direct transitions. With only the radiative loss of a perfect absorber with that gap, a film's efficiency would be 8.4%.", "Spin–orbit coupling, which is left out, may take much of so narrow a gap or invert it, which would make this spectrum's edge false.", "The onsets share the error of HSE06's gap. We have no test on a narrow gap among heavy atoms with 4f electrons in the core, and in our tests on 56 compounds of Tl, Pb or Bi, HSE06 without spin–orbit coupling missed the measured gap by 0.5 eV on average, and was usually too wide."], "on_the_method": {"known_error": "We have no test with 4f electrons held in the core, and in our tests on 54 other crystals with direct gaps over 1.2 eV, it missed the refractive index measured below the gap by 3% on average."}}, "run_times": {"this_property": ["Our DFT code, HSE06 single point with band energies, 3 runs (24 atoms, 64 k-points): from 5.2 min (bands at 6 k-points) to 6.4 min (bands at 8 k-points) on 16 vCPUs (AMD EPYC), summing to 17 min.", "Our DFT code, r²SCAN single point with independent-particle optics, 2 runs (24 atoms, 150 k-points): 37 s (1 k-point for the optics, 68 empty bands) and 16 min (101 empty bands) on 4 vCPUs (AMD EPYC).", "Together these used 5.7 vCPU-hours."]}}